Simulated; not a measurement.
{"material": "anatase TiO₂ with 3 P for Ti and 1 Li for Ti in 16 formula units, in the lowest arrangement found, stress-free", "wanted": "its permittivity, soft modes and gap, as a capacitor's dielectric", "series": ["anatase TiO₂ with 3 M for Ti and 1 Li for Ti in 16 formula units, in the lowest arrangement found, stress-free: M changes"], "method": "Plane-wave PAW DFT in VASP 6.6.1 (a patched build, r10), at 0 K and without spin, in a neutral periodic cell, Ti₁₂P₃LiO₃₂. It has a cutoff of 600 eV, mostly the GW potentials, a correction for Pulay stress, and 4 k-points, moved a quarter of a step off Γ. The learned potential PET-MAD relaxed all 80 distinct arrangements of the added and missing atoms. It then searched for distortions from 222 shaken starts, and PBEsol relaxed its lowest 6 minima and went on from the lowest. The arrangements had two searches, of which the second and longer favoured symmetric ones, and replaced the first only if PBEsol put it 3 meV per formula unit lower. As the cell repeats, its added P and Li atoms form endless rows of sites under 4 Å apart. Each functional relaxed the atoms and the lattice itself, and went on downhill wherever a vibration at Γ was unstable, alone or with a strain, whose stiffness was taken from the learned potential. So only distortions with this cell's period were tried. Force constants are by central differences: along all 141 directions in PBEsol, and along the soft and polar ones (30 in r²SCAN+rVV10 and 43 in the LDA) in the others, with PBEsol's between the rest. Optical permittivities and Born charges are by perturbation theory, which VASP doesn't have for meta-GGAs. So each permittivity that is labelled r²SCAN+rVV10 has that functional's structure and forces, but PBEsol's optical part and Born charges on that structure. For fields of 1 MV/cm, the atoms are relaxed at fixed strain under the field's forces on their zero-field Born charges, with the symmetry that the field leaves. Gaps are on a finer mesh through Γ. A hybrid's is for the r²SCAN+rVV10 structure, as PBEsol's gap there plus the hybrid's change from it on a coarse mesh. The dielectric-dependent hybrid is PBE0 with its share of exact exchange set to 1 over PBEsol's mean optical permittivity there.", "definitions": "Permittivities are relative and at fixed strain, for one domain with classical ions at 0 K, and have no part from moving walls, hopping defects or carriers. a, b and c are the conventional axes of the ideal anatase structure, as this cell deforms them. Where it shears them, values along a, b and c are along the three perpendicular directions that lie nearest to them. A mean is a third of the trace. A numerical range is for every force constant being 0.1 eV/Å² stiffer or softer, and a permittivity is given as over a value where a direction that carries a dipole is too flat to resolve. The permittivity between two fields is the change in electric displacement over the change in field, each applied to the relaxed cell. An axis's soft mode is the lowest transverse vibration that gives at least a tenth of the ions' permittivity along it, or else the one that gives most. Where several give about a tenth, a slight change in the forces can change which that is. A negative frequency is an imaginary one. A polar distortion is one that allows a polarisation which the ions on their ideal sites wouldn't, and may be only a dopant's off-centring. Shifts are from the nearest ideal sites, less the anions' mean shift. Their polarisation has no part from the electrons, and includes that of the atoms that move around a dopant or vacancy, which isn't ferroelectricity. Space groups hold within 0.012 Å, and coordinations are Hoppe's effective ones. A cell's framework is the bonds of the cations on Ti's sites, up to 1.3 times each one's mean length. The cell counts as its phase while it keeps most of the ideal framework's bonds, gains few others, and keeps roughly its shape, so it may be tilted, distorted, or rebuilt around a dopant.", "known_errors": ["Against measurements, where the first method is judged by marks that were set beforehand. In these checks alone, a cell with any polar distortion counts as having a 1/ε of 0, since none of the measured crystals is ferroelectric.", "1/ε of rutile, anatase, SnO₂ and GeO₂ at room temperature, in r²SCAN+rVV10, PBEsol and the LDA: 7 values are off by a mean 27%, 31% and 21%, or with signs −23%, −31% and −19% (mark 20%). That misses.", "1/ε of rutile, titanates and BaZrO₃ under 50 K, in r²SCAN+rVV10, PBEsol and the LDA: 6 values are off by a mean 32%, 49% and 31%, or with signs −27%, −49% and −2.7% (mark 20%). That misses.", "1/ε between undoped oxides or their axes, in r²SCAN+rVV10, PBEsol and the LDA: 20 changes are off by 23%, 24% and 26% of their mean size (mark 50%); the sign is right in 20, 20 and 20 of 20 (mark 80%). That passes. Scored again afterwards, with each polar cell's own permittivity: 20 changes are off by 24%, 26% and 26% of their mean size; the sign is right in 20, 19 and 20 of 20.", "1/ε with doping or alloying, in rutile, perovskites and MgO, where Al in rutile has only a sign, in r²SCAN+rVV10, PBEsol and the LDA: 7 changes are off by 132%, 122% and 136% of their mean size (mark 50%); the sign is right in 8, 5 and 7 of 10 (mark 80%). That misses. Scored again afterwards, with each polar cell's own permittivity: 7 changes are off by 62%, 72% and 63% of their mean size; the sign is right in 8, 6 and 7 of 10.", "SrTiO₃'s permittivity between ±1 MV/cm at room temperature, from a fit that is probably extrapolated, and which of two directions in rutile a field lowers more, in r²SCAN+rVV10, PBEsol and the LDA: 1 value is off by 39%, 54% and 17%, or with signs 39%, 54% and 17% (mark 30%); the sign is right in 1, 1 and 1 of 1 (mark 100%). That misses.", "Undoped oxides' soft modes at room temperature, in r²SCAN+rVV10, PBEsol and the LDA: 11 values are off by a mean 17%, 27% and 15%, or with signs −14%, −27% and −9% (mark 15%). That misses.", "Undoped oxides' lattice constants at room temperature, in r²SCAN+rVV10, PBEsol and the LDA: 12 values are off by a mean 0.2%, 0.3% and 1.2%, or with signs −0.2%, −0.3% and −1.2% (mark 0.5%). That passes.", "Undoped oxides' optical permittivity, which for the first method is PBEsol's on its structure, in r²SCAN+rVV10, PBEsol and the LDA: 7 values are off by a mean 15%, 16% and 15%, or with signs 15%, 16% and 15% (mark 10%). That misses.", "Undoped oxides' gaps, mostly optical ones, in HSE06, the dielectric-dependent hybrid, r²SCAN+rVV10, PBEsol and the LDA: 18 values are off by a mean 8%, 6%, 29%, 42% and 40%, or with signs −2.6%, 3.0%, −29%, −42% and −40% (mark 10%); 11 changes are off by 38%, 20%, 38%, 48% and 43% of their mean size (mark 50%); the sign is right in 10, 11, 10, 9 and 10 of 11 (mark 80%). That passes.", "A ferroelectric cell's permittivity is that of one frozen domain. So a dopant or strain that makes it more polar can lower it here, and yet raise it at room temperature, by bringing the Curie point nearer. No such permittivity has a check against measurements.", "A finer k-mesh moved a soft mode's force constant by up to 0.1 eV/Å² in rutile, anatase and SrTiO₃, which is about 3% of a permittivity of 100, and 30% of one of 1,000. Equivalent axes can differ by as much. Four cases were repeated whole on finer meshes, which moved their gaps by under 1%.", "In the first 63 repeats in Quantum ESPRESSO, with other potentials, PBEsol's 1/ε differed by a median 3%. Soft crystals differed more: KTaO₃'s permittivity was about 330 here and 2,500 there, and BaO's 109 and 75.", "A doped cell is one arrangement, and not an average over them. So the arrangement, and the cell's shape, can decide the sign of a change, and of a trend with the share.", "The learned potential slightly favours polar forms. Of the first 135 cells that were searched again from another seed, two ended lower, by 1 and 4 meV per formula unit. "], "static_permittivity_along_a_b_c": {"r²SCAN+rVV10": [33.8, 31.7, 19.2], "PBEsol": [33.3, 36.5, 20.6], "LDA": [30.5, 28.5, 18.7]}, "mean_static_permittivity": {"r²SCAN+rVV10": 28.2, "PBEsol": 30.2, "LDA": 25.9}, "optical_permittivity_along_a_b_c": {"PBEsol on the r²SCAN+rVV10 structure": [5.18, 5.33, 4.93], "PBEsol": [5.14, 5.29, 4.91], "LDA": [5.25, 5.39, 4.99]}, "along b (the most polarisable axis in PBEsol)": {"static_permittivity's_numerical_range": {"r²SCAN+rVV10": [31.1, 32.5], "PBEsol": [35.5, 37.8], "LDA": [28.0, 29.1]}, "permittivity_between_fields_of_±1_MV_per_cm": {"r²SCAN+rVV10": 31.3, "PBEsol": 35.6, "LDA": 28.4}, "polarisation_gained_in_each_field_uC_per_cm2": {"r²SCAN+rVV10": [2.66, 2.72], "PBEsol": [3.03, 3.09], "LDA": [2.44, 2.41]}, "energy_stored_in_each_field_J_per_cm3": {"r²SCAN+rVV10": [1.31, 1.35], "PBEsol": [1.49, 1.52], "LDA": [1.22, 1.19]}}, "soft_mode_along_a_b_c_per_cm": {"r²SCAN+rVV10": [115, 140, 318], "PBEsol": [295, 102, 305], "LDA": [112, 277, 334]}, "its_share_of_the_ions'_permittivity": {"r²SCAN+rVV10": [0.11, 0.09, 0.08], "PBEsol": [0.1, 0.1, 0.06], "LDA": [0.08, 0.07, 0.1]}, "the_cell's_lowest_and_highest_optical_vibration_per_cm": {"PBEsol": [69, 1133]}, "gap_eV": {"r²SCAN+rVV10": 2.96, "PBEsol": 2.56, "LDA": 2.56, "HSE06": 4.13, "dielectric-dependent hybrid": 4.36}, "dielectric-dependent_hybrid's_share_of_exact_exchange": 0.194, "space_group": {"r²SCAN+rVV10": "P1, whose arrangement is itself polar", "PBEsol": "P1, whose arrangement is itself polar", "LDA": "P1, whose arrangement is itself polar"}, "a_b_c_A": {"r²SCAN+rVV10": [3.8, 3.747, 9.908], "PBEsol": [3.799, 3.755, 9.973], "LDA": [3.764, 3.716, 9.818]}, "angles_deg": {"r²SCAN+rVV10": [92.9, 90.6, 90.2], "PBEsol": [93.1, 90.5, 90.2], "LDA": [92.9, 90.5, 90.2]}, "volume_per_formula_unit_A3": {"r²SCAN+rVV10": 35.22, "PBEsol": 35.51, "LDA": 34.29}, "mean_polar_shift_of_Ti_along_a_b_c_A": {"r²SCAN+rVV10": [-0.008, -0.022, 0.042], "PBEsol": [-0.009, -0.024, 0.046], "LDA": [-0.009, -0.022, 0.04]}, "polarisation_of_the_ions'_shifts_by_formal_charges_uC_per_cm2": {"r²SCAN+rVV10": 9.5, "PBEsol": 9.2, "LDA": 9.6}, "what_explains_them_in_r²SCAN+rVV10": {"by_element": {"Ti": {"mean_bond_A": 1.917, "shortest_bond_A": 1.76, "coordination": 5.2, "largest_shift_A": 0.57, "mean_PBEsol_born_charge_along_a_b_c_e": [5.54, 5.86, 5.1]}, "P": {"mean_bond_A": 1.534, "shortest_bond_A": 1.502, "coordination": 4.0, "largest_shift_A": 1.04, "mean_PBEsol_born_charge_along_a_b_c_e": [4.7, 4.35, 4.09]}, "Li": {"mean_bond_A": 2.054, "shortest_bond_A": 1.995, "coordination": 4.5, "largest_shift_A": 0.4, "mean_PBEsol_born_charge_along_a_b_c_e": [1.28, 1.03, 1.42]}, "O": {"largest_shift_A": 0.78, "mean_PBEsol_born_charge_along_a_b_c_e": [-2.56, -2.64, -2.34]}}, "framework's_bonds": {"ideal": 96, "lost": 10, "new": 0}, "valence_edge": {"over_the_mean_potential_at_the_oxygen_cores_eV": 122.37, "elements'_shares": {"O": 0.96}}, "conduction_edge": {"over_the_mean_potential_at_the_oxygen_cores_eV": 125.33, "elements'_shares": {"Ti": 0.95, "O": 0.05}}}, "changes": {"from": "anatase TiO₂, stress-free", "1000 over the mean static permittivity": {"r²SCAN+rVV10": 14.4, "PBEsol": 13.9, "LDA": 16.2, "methods_agree_on_the_sign": "yes"}, "the permittivity between fields of ±1 MV/cm along the most polarisable axis": {"r²SCAN+rVV10": -26.0, "PBEsol": -27.0, "LDA": -24.7, "methods_agree_on_the_sign": "yes"}, "the gap, in eV": {"r²SCAN+rVV10": 0.41, "PBEsol": 0.42, "LDA": 0.45, "HSE06": 0.44, "dielectric-dependent hybrid": 0.86, "methods_agree_on_the_sign": "yes"}}, "second_code": {"method": "PBEsol in Quantum ESPRESSO 7.5, with PseudoDojo's norm-conserving potentials at 100 Ry, on VASP's PBEsol structure and k-points. It has its own optical permittivity, Born charges and forces, with the ions free only along VASP's responses to fields. A negative inverse means that this structure is unstable there.", "1000_over_each_principal_static_permittivity": {"VASP": [27.0, 30.1, 49.5], "Quantum ESPRESSO": [28.4, 31.1, 50.2]}, "mean_optical_permittivity": {"VASP": 5.12, "Quantum ESPRESSO": 5.06}, "its_pressure_less_VASP's_GPa": -0.6}, "r²SCAN+rVV10_structure": {"cell_A": [[7.6, -0.016, -0.044], [-0.016, 7.491, -0.194], [-0.055, -0.243, 9.905]], "fractional_positions": {"Ti": "0.0123 0.9695 0.9951; 0.2326 0.2447 0.5226; 0.2421 0.9968 0.7529; 0.0043 0.5161 0.9806; 0.2239 0.7417 0.4977; 0.2708 0.5138 0.7524; 0.4908 0.9868 0.0273; 0.4872 0.2621 0.2561; 0.5084 0.4980 0.0079; 0.7548 0.8227 0.4843; 0.4964 0.7519 0.2745; 0.7534 0.4286 0.7580", "P": "0.0595 0.2636 0.1582; 0.8079 0.2607 0.4558; 0.6932 0.9997 0.7928", "Li": "0.9891 0.7006 0.2591", "O": "0.9614 0.0864 0.1762; 0.2512 0.2534 0.7149; 0.0077 0.2631 0.4408; 0.2598 0.9643 0.9794; 0.2226 0.9926 0.5590; 0.0681 0.2537 0.9991; 0.2346 0.2583 0.2305; 0.0224 0.9780 0.8084; 0.9805 0.4501 0.1806; 0.2796 0.7521 0.7164; 0.9807 0.7334 0.4941; 0.2663 0.5231 0.9494; 0.2450 0.4989 0.5550; 0.9934 0.7442 0.0510; 0.2473 0.7482 0.3155; 0.9956 0.5094 0.7880; 0.4926 0.0027 0.2168; 0.7619 0.1843 0.7550; 0.4336 0.2360 0.4362; 0.7478 0.9756 0.9433; 0.7562 0.0728 0.4963; 0.5116 0.2458 0.0514; 0.7235 0.2989 0.3205; 0.4934 0.0220 0.8146; 0.4898 0.5086 0.2069; 0.7289 0.8437 0.6959; 0.5093 0.7539 0.4679; 0.7581 0.4712 0.9541; 0.7556 0.4076 0.5631; 0.5306 0.7425 0.0515; 0.7446 0.7779 0.3032; 0.5197 0.4902 0.7892"}}, "run_times": ["a search with the learned potential PET-MAD (48 atoms): 443 s on 16 vCPUs (AMD EPYC).", "a search with the learned potential PET-MAD (48 atoms): 633 s on 32 vCPUs (AMD EPYC).", "PBEsol permittivity and Born charges by perturbation theory in Quantum ESPRESSO (48 atoms): 2,545 s on 32 vCPUs (AMD EPYC).", "PBEsol forces on displaced atoms in Quantum ESPRESSO, 3 runs (48 atoms): 411 to 486 s each on 32 vCPUs (AMD EPYC, Intel Xeon)."]}